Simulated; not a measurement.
{"formula": "Ru2AlGe", "space_group": "P4/mmm", "property": "Bader charges", "method": {"name": "r²SCAN, with Bader's analysis of the density", "program": "our DFT code", "known_error": "In our tests on over 100 crystals, our DFT code's and VASP's mean charges of an element differed by 0.01 e in the median, and by about 0.3 e at most, in perchlorates, where our DFT code's match a calculation with all the electrons."}, "notes": ["A Bader charge is not an oxidation state: in a salt it's usually smaller, and in an alloy it also counts how the atoms share the space.", "Our own script averages the atoms' charges, and gives any maximum of the density on a bond between two like atoms of a non-metal or metalloid to those atoms.", "Electrons between the atoms, as in an electride, count as an atom's unless the density has a maximum there."], "structure": {"cell": {"a": 4.215, "c": 2.987}, "sites": [["Ru", "2e", 0, 0.5, 0.5], ["Al", "1a", 0, 0, 0], ["Ge", "1c", 0.5, 0.5, 0]], "relaxed_in": "r²SCAN", "starting_structure": "a calculated one from the Open Quantum Materials Database"}, "values": {"mean_charges_e": {"Ru": -1.22, "Al": 2.14, "Ge": 0.31}, "mean_basin_volumes_Å3": {"Ru": 18.1, "Al": 4.7, "Ge": 12.2}}, "ground_state": {"method": "r²SCAN", "program": "our DFT code", "energy_above_hull_meV_per_atom": 2, "magnetic_order": "none"}, "run_times": {"this_property": ["Our DFT code, r²SCAN single point with Bader charges (4 atoms, 3,872 k-points): 14 s on 4 vCPUs (AMD EPYC)."]}}